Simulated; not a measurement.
{"formula": "ZrTiNi2", "space_group": "R-3m", "property": "electric field gradients and quadrupole couplings", "method": {"name": "r²SCAN", "program": "our DFT code", "known_error": "In our tests on 74 crystals, 83 quadrupole couplings of various elements lay typically 10% from the measured ones, and within 25% four times in five, though small ones can be far off."}, "notes": ["The gradients are for atoms at rest. Vzz is the tensor's principal value of largest size. A coupling is the size of eQVzz/h, for the isotope's tabulated quadrupole moment Q (Stone, IAEA, INDC(NDS)-0833, 2021).", "The gradient at Ni is less sure than the known error says. In our repeats of gradients over 0.3 × 10²¹ V/m² that passed our other checks, our DFT code's and VASP's sizes differed by over a quarter at 17 of 48 sites of Ni and 12 of 44 of Ir, against 4% of all others."], "caution": "Some of these results are doubtful; see the notes after them.", "structure": {"cell": {"a": 4.151, "c": 12.334}, "sites": [["Zr", "3a", 0, 0, 0], ["Ti", "3b", 0, 0, 0.5], ["Ni", "6c", 0, 0, 0.2145]], "relaxed_in": "r²SCAN", "starting_structure": "a calculated one from the Alexandria database"}, "values": {"sites": {"Zr": {"Vzz_1e21_V_per_m2": -9.51, "asymmetry": 0.0, "isotope": "91Zr", "quadrupole_coupling_size_MHz": 40.5, "highest_NQR_line_MHz": 12.1}, "Ti": {"Vzz_1e21_V_per_m2": 7.85, "asymmetry": 0.0, "Vzz_axis": "along c", "isotope": "49Ti", "quadrupole_coupling_size_MHz": 46.9, "highest_NQR_line_MHz": 10.1}, "Ni": {"Vzz_1e21_V_per_m2": 1.72, "asymmetry": 0.0, "isotope": "61Ni", "quadrupole_coupling_size_MHz": 6.72, "highest_NQR_line_MHz": 3.36}}}, "ground_state": {"method": "r²SCAN", "program": "our DFT code", "energy_above_hull_meV_per_atom": 57, "magnetic_order": "none"}, "notes_on_the_results": {"notes": ["At Zr and Ni, a coarser mesh of k-points may change the gradient by up to a quarter, or by 0.04 × 10²¹ V/m² where it is small.", "The remaining notes are on the crystal's structure and ground state.", "Another structure of this formula, one from Alexandria in space group P2_1/m, lies 51 meV per atom below the crystal."]}, "run_times": {"this_property": ["Our DFT code, r²SCAN single point with electric field gradients (4 atoms, 18,225 k-points): 30 s on 16 vCPUs (Intel Xeon).", "Our DFT code, r²SCAN single point with electric field gradients (4 atoms, 6,400 k-points): 81 s on 4 vCPUs (Intel Xeon).", "Together these used 13 vCPU-minutes."]}}